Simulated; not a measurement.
{"material": "amorphous Si₇₈B₂₂ oxynitride with 53% N", "family": "silicate glasses and oxynitrides", "design": {"base": "Si", "second": "B", "second_percent": 22, "third": null, "third_percent": 0, "fourth": null, "fourth_percent": 0, "nitrogen": 53}, "nominal_atomic_percent": {"B": 8.82, "N": 31.75, "O": 28.16, "Si": 31.27}, "method": "One cell of this glass, which learned potentials quenched from the melt and DFT then relaxed. One cell's values scatter about the glass's. Springs kept the hot anions from pairing. So fast a quench leaves more disorder than a real glass has, and the composition may really crystallise or unmix. VASP then calculated the cells in r²SCAN+rVV10 at one k-point, without spin. A cell counts as relaxed if no force is over 0.15 eV/Å. A learned potential proposes how the ions follow a strain or a field, and directions in which it slides are pinned. That can leave one cell's modulus a fifth too high. The moduli are Voigt's averages, an upper bound. Neighbours are counted within 1.32 times the cation's usual distance to its three nearest anions, and their means are over the cations. The mean bond length averages each kind of bond's median. The formation energy is from the elements' crystals and molecules, whose runs had their own cutoff and k-meshes, with no correction. The electrons' responses are plain r²SCAN's. The spectrum is of independent electrons on a finer mesh, with the empty bands raised by HSE06's shift. Tauc's line is fitted where α is 30,000 to 200,000 per cm, and no gap is given where it ends well below the cells' lowest transitions. The index is at 633 nm, from ε∞ in a finite field, with that spectrum's dispersion.", "check_against_measurements": {"summary": "Against measurements on dense films and bulk glasses of oxides and oxynitrides, this method's mean error, and its root-mean-square error in a change, were: density 1% low and 5% (45 cases); Young's modulus 18% low and 21% (29 cases); index 1% high and 3% (34 cases); dielectric constant κ 3% low and 37% (76 cases); Tauc gap 13% low and 23% (31 cases, and 1 with no value). Over amorphous materials of all sorts, they were 1% high and 2% for 50 bond lengths, and 1% high and 13% for 53 coordination numbers. No formation energy or thermal conductivity was compared.", "properties": {"density": {"bar": "met", "least_change_taken_as_resolved": "12%"}, "Young's modulus": {"bar": "missed, with an error in a change of 21% (23% among films), against a bar of 11% and 64% for predicting no change", "least_change_taken_as_resolved": "26%"}, "refractive index": {"bar": "missed, with an error in a change of 4.1% among films, against a bar of 3.5% and 19% for predicting no change", "least_change_taken_as_resolved": "7%"}, "dielectric constant κ": {"bar": "missed, with an error in a change of 37% (45% among films), against a bar of 15% and 90% for predicting no change", "least_change_taken_as_resolved": "57%"}, "Tauc gap": {"bar": "missed, with an error in a change of 23%, against a bar of 9% and 39% for predicting no change", "least_change_taken_as_resolved": "26%"}, "mean bond length": {"bar": "missed, with an error in a change of 2.7% among films, against a bar of 2% and 22% for predicting no change", "least_change_taken_as_resolved": "4%"}, "mean coordination number": {"bar": "missed, with an error in a change of 13% (15% among films), against a bar of 10% and 69% for predicting no change", "least_change_taken_as_resolved": "17%"}}}, "caution": "Some of these results are doubtful; see the notes after them.", "atoms_in_the_cell": {"B": 8, "N": 30, "O": 27, "Si": 30}, "density_g_per_cm3": 2.588, "youngs_modulus_gpa": 147.029, "mean_coordination": 3.789, "mean_bond_length_angstrom": 1.65, "formation_energy_ev_per_atom": -1.818, "static_dielectric_constant": 5.74, "refractive_index": 1.748, "tauc_gap_ev": 5.126, "bulk_modulus_gpa": 98.296, "shear_modulus_gpa": 58.778, "electronic_dielectric_constant": 2.993, "hse06_gap_between_levels_at_gamma_ev": 4.233, "failures": [], "structure_from_the_learned_potential": {"cubic_cell_side_angstrom": 10.479, "positions_angstrom": {"B": [[3.31, 5.135, 0.295], [3.501, 0.491, 3.156], [2.448, 7.229, 5.008], [0.938, 8.681, 10.123], [7.494, 0.448, 1.125], [9.002, 5.271, 1.057], [3.838, 2.755, 10.019], [0.117, 6.15, 5.083]], "N": [[0.802, 5.958, 9.826], [10.334, 1.156, 7.531], [0.157, 9.821, 9.837], [3.497, 9.67, 0.142], [0.246, 3.866, 8.218], [6.172, 1.414, 4.864], [7.75, 4.965, 5.65], [9.002, 4.459, 10.397], [8.295, 1.52, 0.471], [0.148, 4.842, 5.704], [2.216, 0.178, 8.069], [3.983, 3.861, 0.444], [5.015, 4.415, 5.847], [7.609, 8.357, 8.863], [5.227, 5.644, 2.082], [1.822, 8.191, 8.948], [2.586, 5.705, 1.457], [4.682, 0.601, 2.392], [1.253, 8.149, 0.982], [6.337, 10.243, 0.333], [10.209, 5.815, 1.707], [7.937, 5.39, 2.048], [9.392, 6.573, 4.348], [3.387, 6.329, 4.269], [2.042, 2.777, 6.387], [2.309, 10.31, 2.632], [0.669, 0.74, 4.788], [3.452, 1.085, 4.521], [7.802, 7.675, 6.473], [8.834, 2.343, 5.622]], "O": [[2.849, 8.252, 5.818], [6.689, 2.822, 7.059], [4.292, 8.833, 8.057], [6.801, 7.007, 3.853], [9.133, 6.126, 8.271], [9.922, 9.194, 7.306], [4.331, 1.381, 7.016], [5.779, 3.005, 2.627], [5.056, 9.689, 5.699], [8.444, 2.71, 8.729], [2.075, 5.655, 7.378], [4.515, 1.604, 10.261], [3.674, 8.005, 2.296], [6.625, 5.523, 7.951], [7.307, 0.693, 2.525], [0.162, 1.812, 10.045], [3.042, 2.81, 8.879], [1.597, 2.393, 3.318], [1.128, 7.032, 4.963], [6.546, 3.667, 0.234], [8.543, 9.717, 0.844], [9.425, 3.95, 3.63], [6.875, 7.63, 1.038], [3.399, 5.86, 9.594], [10.343, 0.655, 1.939], [5.067, 7.1, 6.255], [7.726, 0.149, 6.793]], "Si": [[7.677, 6.787, 7.992], [5.434, 4.005, 1.391], [3.718, 6.384, 2.533], [7.86, 6.656, 5.102], [0.51, 10.167, 8.173], [4.322, 8.51, 6.473], [2.074, 6.463, 8.833], [7.977, 3.038, 10.283], [7.316, 1.651, 6.126], [9.114, 4.009, 5.221], [2.638, 9.016, 1.525], [6.043, 1.465, 3.12], [8.259, 9.122, 7.333], [4.546, 5.851, 5.383], [1.239, 4.287, 6.913], [9.994, 5.094, 9.172], [6.712, 6.522, 2.237], [9.309, 5.476, 3.067], [2.049, 1.97, 4.852], [0.978, 0.847, 3.018], [10.038, 2.392, 8.661], [1.098, 6.414, 0.971], [4.776, 0.253, 0.654], [2.881, 1.757, 7.648], [9.765, 0.58, 0.397], [6.459, 4.405, 6.695], [10.085, 1.283, 5.907], [4.742, 0.799, 5.56], [7.301, 8.875, 0.047], [3.064, 9.4, 8.961]]}}, "structure_relaxed_by_dft": {"cubic_cell_side_angstrom": 10.456, "positions_angstrom": {"B": [[3.3, 5.131, 0.294], [3.508, 0.478, 3.153], [2.43, 7.23, 5.001], [0.921, 8.656, 10.089], [7.488, 0.449, 1.117], [8.972, 5.268, 1.039], [3.843, 2.762, 9.997], [0.104, 6.158, 5.07]], "N": [[0.794, 5.964, 9.79], [10.333, 1.143, 7.509], [0.155, 9.802, 9.8], [3.502, 9.633, 0.15], [0.266, 3.857, 8.189], [6.186, 1.402, 4.859], [7.702, 4.96, 5.644], [8.97, 4.467, 10.351], [8.282, 1.51, 0.444], [0.145, 4.843, 5.677], [2.234, 0.191, 8.054], [3.98, 3.861, 0.446], [4.954, 4.358, 5.884], [7.599, 8.325, 8.853], [5.2, 5.63, 2.094], [1.815, 8.193, 8.902], [2.57, 5.68, 1.453], [4.694, 0.581, 2.397], [1.253, 8.127, 0.964], [6.328, 10.217, 0.331], [10.185, 5.792, 1.698], [7.906, 5.406, 2.025], [9.35, 6.568, 4.341], [3.349, 6.292, 4.283], [2.052, 2.776, 6.363], [2.31, 10.298, 2.62], [0.669, 0.753, 4.76], [3.461, 1.07, 4.515], [7.756, 7.665, 6.463], [8.82, 2.346, 5.623]], "O": [[2.849, 8.249, 5.81], [6.671, 2.814, 7.074], [4.303, 8.805, 8.044], [6.77, 7.011, 3.841], [9.112, 6.097, 8.201], [9.902, 9.159, 7.281], [4.352, 1.371, 7.008], [5.769, 2.996, 2.638], [5.072, 9.654, 5.682], [8.449, 2.707, 8.701], [2.077, 5.661, 7.334], [4.503, 1.6, 10.248], [3.637, 7.975, 2.328], [6.589, 5.506, 7.962], [7.319, 0.701, 2.514], [0.178, 1.819, 10.032], [3.066, 2.827, 8.846], [1.617, 2.396, 3.3], [1.107, 7.049, 4.938], [6.529, 3.64, 0.242], [8.538, 9.682, 0.828], [9.37, 3.953, 3.613], [6.826, 7.616, 1.032], [3.387, 5.859, 9.571], [10.323, 0.645, 1.923], [5.041, 7.057, 6.247], [7.705, 0.154, 6.815]], "Si": [[7.648, 6.766, 7.974], [5.423, 3.995, 1.401], [3.684, 6.35, 2.55], [7.819, 6.651, 5.09], [0.533, 10.128, 8.139], [4.328, 8.486, 6.459], [2.071, 6.461, 8.794], [7.965, 3.035, 10.247], [7.309, 1.655, 6.136], [9.078, 4.012, 5.213], [2.626, 8.994, 1.526], [6.048, 1.454, 3.124], [8.238, 9.098, 7.326], [4.491, 5.795, 5.407], [1.242, 4.281, 6.877], [9.973, 5.087, 9.128], [6.672, 6.516, 2.237], [9.268, 5.482, 3.052], [2.059, 1.959, 4.838], [0.975, 0.851, 3.003], [10.044, 2.381, 8.638], [1.09, 6.399, 0.965], [4.77, 0.251, 0.661], [2.898, 1.763, 7.626], [9.755, 0.573, 0.381], [6.421, 4.39, 6.697], [10.067, 1.277, 5.891], [4.754, 0.79, 5.55], [7.287, 8.854, 0.051], [3.074, 9.387, 8.943]]}}, "notes_on_the_results": {"known_limit": "Over the 6 cells of amorphous Si₇₈B₂₂ oxynitride with 53% N, 5 of the 51 B atoms have only two neighbours. The learned potential's fast quench often leaves such atoms, so boron's coordination here, and the properties that depend on it, needn't be a real glass's."}, "run_times": ["melt and quench on the learned potential PET-MAD-S 1.6 (with VASP's single points, to correct its pressure), 6 runs (95 to 97 atoms): 5,120 to 6,515 s each on 4 vCPUs (AMD EPYC, Intel Xeon).", "r²SCAN+rVV10 relaxation in VASP, 6 runs (95 to 97 atoms): 119 to 569 s each on 16 vCPUs (AMD EPYC, Intel Xeon).", "r²SCAN response to a field in VASP, 4 runs (95 to 97 atoms): 457 to 1,548 s each on 16 vCPUs (AMD EPYC, Intel Xeon).", "r²SCAN+rVV10 force constants in VASP, 4 runs (95 to 97 atoms): 287 to 808 s each on 16 vCPUs (AMD EPYC, Intel Xeon).", "r²SCAN+rVV10 elastic constants in VASP, 6 runs (95 to 97 atoms): 429 to 926 s each on 16 vCPUs (AMD EPYC, Intel Xeon).", "HSE06 levels in VASP, 4 runs (95 to 97 atoms): 57 to 156 s each on 16 vCPUs (AMD EPYC, Intel Xeon).", "r²SCAN optical spectrum in VASP, 4 runs (95 to 97 atoms): 458 to 1,074 s each on 16 vCPUs (AMD EPYC, Intel Xeon)."]}